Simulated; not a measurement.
{"formula": "LuVO4", "space_group": "I4_1/amd", "property": "surface energy and band edges", "of": {"face": "(1 0 0)", "termination": "O, with LuVO2 at 1.31 Å beneath it as cut"}, "method": {"name": "r²SCAN on a slab, with HSE06 for the band edges that are marked so", "program": "dft", "known_error": "In our tests on ten faces, ionisation energies were on average 0.4 eV off in HSE06 and 0.8 in r²SCAN, and up to 1.1 and 1.7 too low (MgO), and seven faces' affinities 0.3 and 0.4 eV off on average, and up to 0.9 and 1.2; the surface energy is untested."}, "notes": ["The band edges are the crystal's own, and leave out the face's states in the gap.", "The cut breaks 9.2 Lu–O (2.25 Å) bonds per nm², for the two new faces together.", "The slab is bare and stoichiometric. A learned potential (PET-OMat) chose its cut and starting positions, from which r²SCAN relaxed it, with its middle held. A reconstruction may have been missed.", "The remaining notes are on the crystal's structure and ground state.", "In our tests on thirteen oxides of pentavalent V, the gap in r²SCAN was from 13% narrower than the measured one to 30% wider, and more often wider."], "values": {"surface_energy_J_per_m2": 0.68, "ionisation_energy_eV": 8.09, "electron_affinity_eV": 4.77, "ionisation_energy_hse06_eV": 8.82, "electron_affinity_hse06_eV": 4.34, "gap_at_face_eV": 2.93, "filled_surface_states_above_valence_top_eV": 0.39, "tensile_surface_stress_averaged_over_directions_N_per_m": 1.7, "outer_atoms_move_out_from_slab_middle_A": {"O": -0.06}}, "structure": {"origin_choice": 2, "cell": {"a": 7.017, "c": 6.214}, "sites": [["Lu", "4a", 0, 0.75, 0.125], ["V", "4b", 0, 0.25, 0.375], ["O", "16h", 0, 0.0632, 0.1995]], "relaxed_in": "r²SCAN", "starting_structure": "a measured one from the Crystallography Open Database", "slab": {"atoms": 60, "thickness_A": 17.5, "surface_cell": {"a": 6.21, "b": 7.02, "gamma": 90.0}}}, "ground_state": {"method": "r²SCAN", "program": "dft", "energy_above_hull_meV_per_atom": 0, "magnetic_order": "none"}, "run_times": {"this_property": ["The learned potential PET-OMat, first guess at the structure, which DFT may not use (12 atoms): 8 s on 4 vCPUs (Intel Xeon).", "The learned potential PET-OMat, screening and relaxations of candidate slabs, 3 runs (at most 128 atoms): from 58 s (1 face) to 8.3 min (13 faces) on 16 vCPUs (AMD EPYC), summing to 10 min.", "r²SCAN relaxation in a fixed cell, 6 runs (9 k-points, cell with vacuum): from 30 s (36 atoms, 5 steps) to 67 s (60 atoms, 5 steps) on 16 vCPUs, summing to 5.1 min.", "r²SCAN single point, 7 runs: from 5 s (12 atoms, 80 k-points) to 27 s (36 atoms, 12 k-points, cell with vacuum) on 4 vCPUs (AMD EPYC), summing to 1.8 min.", "r²SCAN single point, 5 runs (cell with vacuum): from 23 s (36 atoms, 16 k-points) to 80 s (60 atoms, 16 k-points) on 16 vCPUs, summing to 3.4 min.", "r²SCAN single point with band energies, 3 runs (60 atoms, cell with vacuum): from 46 s (12 k-points, bands at 16 k-points) to 85 s (16 k-points, bands at 38 k-points) on 16 vCPUs (AMD EPYC), summing to 3.3 min.", "r²SCAN single point with band energies, 2 runs (12 atoms, bands at 1 k-point): 3 s (32 k-points) and 3 s (45 k-points) on 4 vCPUs (AMD EPYC).", "HSE06 single point, 4 runs: from 17 s (12 atoms, 32 k-points) to 3.3 min (36 atoms, 9 k-points, cell with vacuum) on 16 vCPUs, summing to 9.5 min.", "Together these used 8.6 vCPU-hours.", "These runs were for 3 cuts of its faces together."]}}